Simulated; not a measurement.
{"formula": "LaY2Bi3", "space_group": "P-3m1", "property": "orbital make-up of the electronic states", "method": {"name": "r²SCAN+rVV10, with Löwdin's projections of the states", "program": "our DFT code", "known_error": "In our tests on 61 crystals, our DFT code and VASP agreed within 0.05 eV on a centre and 1 point on a share nine times in ten, but another choice of orbitals often changes a share by 10 to 60% of itself, and typically moves a centre by 0.1 eV, or by 0.3 for an early metal's d and 0.7 for a metal's p."}, "notes": ["Our DFT code projects the states on free atoms' orbitals, made orthogonal by Löwdin's method, and our own script averages over energy, so counts and shares are approximate.", "A shell's centre is the mean energy of the middle 80% of its filled states, over all its element's atoms, and its marks are the means around their 10% and 90% points. Its count includes its share of the bonds, so a formally empty shell has one too.", "Energies are from the Fermi level, and states are counted down to −12 eV, or −17 for La 5d, Y 4d, Bi 6s and Bi 6p. A shell may have gaps between its marks, so its centre is a mean and needn't be a level. Weight in a distant band can pull a mark far out, and the centre too.", "Densities of states are of both spins, and are converged to about 5%, except beside narrow peaks and in dips. Those at the Fermi level are averaged over about 0.1 eV, so beside a steep edge they take in its tail.", "The rest of the states lies in shells that aren't named, such as most elements' outer s, or in no orbital, as between the atoms. Most metals' empty p shells aren't projected on, so their neighbours' counts and shares take in part of that weight.", "The d shells of La and Y are wide enough to take in part of the neighbours' states, so their weight in the filled states and at the Fermi level can be too high.", "The f shell of La is empty in the free atom, so its count is mixed in from other states, and its weight in the filled states and at the Fermi level depends much on the projection.", "These states are calculated without spin–orbit coupling, which would split Bi 6p."], "values": {"filled_shells": {"La 5d": {"electrons_per_atom": 2.0, "centre_eV": null, "lower_mark_eV": null, "upper_mark_eV": -1.1}, "La 4f": {"electrons_per_atom": 0.2, "centre_eV": -1.37, "lower_mark_eV": -3.8, "upper_mark_eV": -0.5}, "Y 4d": {"electrons_per_atom": 1.9, "centre_eV": null, "lower_mark_eV": null, "upper_mark_eV": -1.1}, "Bi 6s": {"electrons_per_atom": 1.6, "centre_eV": -10.62, "lower_mark_eV": -11.0, "upper_mark_eV": -10.2}, "Bi 6p": {"electrons_per_atom": 3.8, "centre_eV": -2.1, "lower_mark_eV": -3.4, "upper_mark_eV": -1.0}}, "states_at_the_fermi_level_per_eV_per_atom": 0.11, "mean_states_per_eV_per_atom_in_ranges_from_the_fermi_level": {"−1.5 to 0 eV": 0.49, "−0.3 to 0 eV": 0.092, "0 to 0.3 eV": 0.12, "0 to 1.5 eV": 0.37}, "shares_at_the_fermi_level_percent": {"Y 4d": 36, "Bi 6p": 35, "La 5d": 22, "La 4f": 5, "the rest": 2}, "states_at_the_fermi_level_per_eV_per_atom_of_its_element": {"La 5d": 0.14, "La 4f": 0.032, "Y 4d": 0.12, "Bi 6s": 0.0, "Bi 6p": 0.078}}, "structure": {"cell": {"a": 4.53, "c": 11.085}, "sites": [["La", "1a", 0, 0, 0], ["Y", "2d", "1/3", "2/3", 0.339], ["Bi", "1b", 0, 0, 0.5], ["Bi", "2d", "1/3", "2/3", 0.822]], "relaxed_in": "r²SCAN+rVV10", "starting_structure": "a calculated one from the Open Quantum Materials Database"}, "ground_state": {"method": "r²SCAN+rVV10", "program": "our DFT code", "energy_above_hull_meV_per_atom": 6, "magnetic_order": "none"}, "notes_on_the_results": {"notes": ["Part of La 5d lies far down, among the s bands, which pull its lower mark down to −7.7 eV, and can pull its centre too, which comes out at −2.24 eV, so neither is given as a value.", "Part of Y 4d lies far down, among the s bands, which pull its lower mark down to −7.7 eV, and can pull its centre too, which comes out at −2.22 eV, so neither is given as a value.", "Within 1.5 eV of the Fermi level the density of states, per eV and atom and averaged over about 0.1 eV, is highest (1.32) at the lower end of that range. Within 1.5 eV of the Fermi level it is lowest (0.090) at −0.15 eV.", "The remaining notes are on the crystal's structure and ground state.", "Spin–orbit coupling takes the ground state's density of states at the Fermi level from 0.11 to 0.16 per eV per atom."]}, "run_times": {"this_property": ["Our DFT code, r²SCAN+rVV10 single point with density of states (6 atoms, 324 k-points, 1,734-point k-mesh for the density of states): 14 s on 16 vCPUs (AMD EPYC)."]}}